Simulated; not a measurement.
{"subject": "A step of wet etching: the Si–O bond of Si(OH)F₂–OSiH₃, attacked in water by H₂SO₄, with 3 further water molecules", "context": "The cluster is a free molecule that stands for one site of SiO₂, with no lattice to hold it. The etchant is met in hot sulfuric acid. Clusters and etchants are crossed systematically, so this needn't be a workable etch, and one step's rate isn't a film's etch rate.", "cluster_smiles": "O[Si:1](F)(F)[O:2][SiH3]", "etchant_smiles": "[OH:3]S(O)(=O)=O", "numbered_atoms": "1 is the centre, 2 leaves it, and 3 or an atom like it attacks. Protons on N, O, S and halogens are free to move, so the names are of the starting forms.", "total_charge": 0, "method": {"search": "A learned potential (OrbMol-v2), with a correction for the solvent that we fitted to DFT, searched at random for the complexes, intermediates and saddles, with protons passing directly or by way of the other molecules. It kept only paths on which the named etchant breaks the named bond, though a water may bind the centre too, and which leave the cluster's other bonds whole. So an attack by another of the molecules, on another bond or on a capping group may be faster. Most of that search ran on a quicker network that we taught to copy the potential, which then refined the lowest. All structures are closed shells, so no path by way of radicals, or of the solid's own electrons and holes, was searched.", "structures_and_vibrations": "B3LYP-D4 in PySCF, in a C-PCM continuum of water with SMD's radii (but at least 2 Å for metals), then converged the lowest candidates, followed each saddle downhill to both its ends by relaxations in short steps, and gave the vibrations, by differences of its forces. Its basis is def2-SVP on H to F, and def2-TZVP on heavier atoms without the main groups' f functions, with diffuse functions on N, chalcogens and halogens. Every structure, vibration and energy here is from DFT or beyond. ", "energies": "Final energies are single points by PySCF, in the def2-TZVPD basis with density fitting, in SMD's continuum of water at 25 °C, with SMD18's radii for Br and I and at least 2 Å for each metal. Elements past Kr have def2's scalar-relativistic core potentials, and there is no other relativity, no spin–orbit coupling and no counterpoise correction. The second continuum is C-PCM, with 1.2 times the van der Waals radii (1.32 Å for H, and at least 2.4 Å for metals) and no surface tensions. The values in a vacuum are on the same structures. There most ions with two or more negative charges don't bind their last electrons, which only the basis holds in. CCSD(T) is a composite estimate of its basis limit in a vacuum, with ωB97M-V's solvation energy added: Hartree–Fock in quadruple zeta, MP2's correlation extrapolated from triple and quadruple zeta (both by PySCF), and Psi4's DLPNO-CCSD(T) less its local MP2 in triple zeta, with its normal cut-offs, but for a tight one on pairs and looser ones on triples. The bases are jun-cc-pV(n+d)Z for H, B to F and Al to Cl, cc-pwCVnZ for the d block, and aug-cc-pwCVnZ less its highest diffuse shell for the heavier p block, with core potentials from Cu on. The d block's outer cores and the heavier p block's d shells are correlated, and other cores are frozen. On 14 small reactions of ours, the local approximation was 0.014 eV (0.6% of their mean size) from canonical CCSD(T) on average, and at most 0.04 eV (3%), and bound every complex a little too weakly.", "charges_and_bond_orders": "Charges, Wiberg's bond orders (both in intrinsic atomic orbitals) and frontier levels are ωB97M-V's in SMD. Atoms are numbered by their lines in that point's own structure, and angles are in degrees.", "free_energies": "A free energy adds to each method's energy the zero-point and thermal terms of a rigid rotor and harmonic oscillator, with Grimme's free-rotor entropy for soft modes, at 1 mol/L. Each state is the lowest arrangement that was found for it, with no symmetry number or entropy of conformers, so values are for one bond. Changes of conformer and of hydrogen bonds, the moves of protons away from an intermediate's centre or within the reactants' and products' complexes, and a metal's uptake of water are all taken to be fast.", "barriers_and_rates": "The barrier is the largest rise in free energy along the path, from the separate reactants, their complex, or any intermediate that is reached before that rise's top. B3LYP-D4, with estimated thermal terms, judges which minima off the path are so reached. But where such a minimum seemed deep enough to raise the barrier, and its way in lay within about 30 kJ/mol of that top, ωB97M-V at 25 °C settles it for all methods. Every method's barrier is along the path that is lowest by ωB97M-V, which needn't be its own lowest. Rates are Eyring's, with no tunnelling or recrossing. The continuum is that of pure water at 25 °C at every temperature, which is a rough stand-in for a hot or concentrated bath, and its own entropy is counted in the energy. Bringing molecules together costs a gas's entropy here, so a barrier from the separate reactants probably grows too fast with temperature, by roughly 15 kJ/mol in 100 K, and these rates give no reliable activation energy."}, "known_errors": "These calculations missed their check against measurements, in every method. On 31 measured rates of molecules in water, ωB97M-V's barriers are 13 kJ/mol (17%) off on average, which is over a hundredfold in rate. It orders 49 of 53 clearly different pairs of molecules' rates rightly, but its differences are about as far off as the measured ones are large. Against 19 etch rates of Si, Ge and their compounds, each taken as one site's barrier, it's 27 kJ/mol (30%) off, and orders only 16 of 21 clear pairs rightly, so it doesn't predict selectivities. Its 22 activation energies are 30 kJ/mol (51%) too low on average. No molecule tested an oxidation, fluoride's attack on Si, or any bond of Si or Ge but Si–O, and nothing tested HfO₂, ZrO₂, a low-k film or any III–V compound but AlN. For Si–O bonds, ωB97M-V's barriers are 13 kJ/mol (19%) too high on average for four methylsiloxanes with H₃O⁺ and OH⁻, but 30 (30%) too low against six etch rates of silica. In our own tests, three new searches in place of the one, with an earlier and less thorough way of following them up, moved 102 barriers by 4 kJ/mol (6%) on average, 13 of them by over 10, and by at most 26. Converging and vibrating the structures again in a triple-zeta basis on every atom moved 21 smaller cases' barriers by 1.2 kJ/mol (1.4%) on average, and by at most 4. The forces leave out the grid's response. Adding it, on a finer grid, moved 34 structures' free energies by 0.3 kJ/mol on average (0.4% of a typical barrier), and by at most 3.", "separate_reactants": {"about": "The zero of every level is the cluster alone at 1 mol/L, and the etchant together with its waters at 1 mol/L, each in the continuum. That leaves out the coming together of HSO₄⁻ and H₃O⁺ from a dilute bath, whose free energy is +21 kJ/mol by ωB97M-V at 1 mol/L, from three waters round each.", "cluster": {"centre": "Si2", "centre's_charge": 2.09, "centre's_neighbours": [{"atoms": "Si2–O5", "group": "O(Si), which leaves", "length_ang": 1.585, "bond_order": 0.78, "charge": -1.02, "hydrogen_bonds_accepted": 0}, {"atoms": "Si2–O1", "group": "OH", "length_ang": 1.609, "bond_order": 0.79, "charge": -0.91, "hydrogen_bonds_accepted": 0, "angle_from_the_leaving_atom": 111}, {"atoms": "Si2–F3", "group": "F", "length_ang": 1.598, "bond_order": 0.64, "charge": -0.58, "hydrogen_bonds_accepted": 0, "angle_from_the_leaving_atom": 110}, {"atoms": "Si2–F4", "group": "F", "length_ang": 1.598, "bond_order": 0.64, "charge": -0.58, "hydrogen_bonds_accepted": 0, "angle_from_the_leaving_atom": 110}], "highest_filled_eV": -11.554, "lowest_empty_eV": 0.622, "imaginary_modes_counted_as_real_per_cm": ["61i"]}, "etchant_with_its_waters": {"molecules": "HSO₄⁻ + H₃O⁺ + 2 H₂O", "highest_filled_eV": -10.471, "imaginary_modes_counted_as_real_per_cm": ["7i"]}}, "mechanism": "associative: the centre takes a new group, and the bond breaks afterwards", "lowest_path_found": [{"point": "the reactants' complex", "molecules": "Si₂H₄O₂F₂ + HSO₄⁻ + H₃O⁺ + 2 H₂O", "free_energy_at_25_C_kJ_per_mol": {"ωB97M-V": 17.9, "PBE0-D3(BJ)": 16.6, "r²SCAN-D4": 13.4, "LC-ωPBE-D3(BJ)": 19.0, "ωB97M-V in C-PCM": 13.9}, "energy_without_thermal_terms_by_ωB97M-V_kJ_per_mol": -45.8, "centre": "Si2", "centre's_charge": 2.06, "centre's_neighbours": [{"atoms": "Si2–O5", "group": "O(Si), which leaves", "length_ang": 1.591, "bond_order": 0.78, "charge": -1.02, "hydrogen_bonds_accepted": 0}, {"atoms": "Si2–O1", "group": "OH", "length_ang": 1.61, "bond_order": 0.79, "charge": -0.91, "hydrogen_bonds_accepted": 1, "angle_from_the_leaving_atom": 116}, {"atoms": "Si2–F3", "group": "F", "length_ang": 1.599, "bond_order": 0.64, "charge": -0.58, "hydrogen_bonds_accepted": 0, "angle_from_the_leaving_atom": 109}, {"atoms": "Si2–F4", "group": "F", "length_ang": 1.598, "bond_order": 0.64, "charge": -0.58, "hydrogen_bonds_accepted": 0, "angle_from_the_leaving_atom": 111}]}, {"point": "saddle 1", "what": "Between the two ends of its descents, Si2–O9 forms.", "unstable_mode_per_cm": "129i", "that_mode_mostly_changes": ["Si2–O9"], "free_energy_at_25_C_kJ_per_mol": {"ωB97M-V": 37.0, "PBE0-D3(BJ)": 42.7, "r²SCAN-D4": 39.4, "LC-ωPBE-D3(BJ)": 41.7, "ωB97M-V in C-PCM": 35.0}, "energy_without_thermal_terms_by_ωB97M-V_kJ_per_mol": -32.9, "centre": "Si2", "centre's_charge": 2.02, "centre's_neighbours": [{"atoms": "Si2–O5", "group": "O(Si), which leaves", "length_ang": 1.609, "bond_order": 0.75, "charge": -1.02, "hydrogen_bonds_accepted": 0}, {"atoms": "Si2–O1", "group": "OH", "length_ang": 1.646, "bond_order": 0.71, "charge": -0.86, "hydrogen_bonds_accepted": 1, "angle_from_the_leaving_atom": 120}, {"atoms": "Si2–F3", "group": "F", "length_ang": 1.633, "bond_order": 0.59, "charge": -0.61, "hydrogen_bonds_accepted": 0, "angle_from_the_leaving_atom": 100}, {"atoms": "Si2–F4", "group": "F", "length_ang": 1.603, "bond_order": 0.64, "charge": -0.58, "hydrogen_bonds_accepted": 0, "angle_from_the_leaving_atom": 117}, {"atoms": "Si2–O9", "group": "O(S)", "length_ang": 2.247, "bond_order": 0.22, "charge": -0.96, "hydrogen_bonds_accepted": 0, "angle_from_the_leaving_atom": 82}]}, {"point": "intermediate 1", "what": "an adduct", "molecules": "Si₂H₅SO₆F₂⁻ + H₃O⁺ + 2 H₂O", "free_energy_at_25_C_kJ_per_mol": {"ωB97M-V": 34.8, "PBE0-D3(BJ)": 38.7, "r²SCAN-D4": 35.9, "LC-ωPBE-D3(BJ)": 36.5, "ωB97M-V in C-PCM": 32.9}, "energy_without_thermal_terms_by_ωB97M-V_kJ_per_mol": -38.3, "centre": "Si2", "centre's_charge": 1.99, "centre's_neighbours": [{"atoms": "Si2–O5", "group": "O(Si), which leaves", "length_ang": 1.633, "bond_order": 0.71, "charge": -1.02, "hydrogen_bonds_accepted": 0}, {"atoms": "Si2–O1", "group": "OH", "length_ang": 1.668, "bond_order": 0.68, "charge": -0.85, "hydrogen_bonds_accepted": 1, "angle_from_the_leaving_atom": 121}, {"atoms": "Si2–F3", "group": "F", "length_ang": 1.669, "bond_order": 0.54, "charge": -0.63, "hydrogen_bonds_accepted": 0, "angle_from_the_leaving_atom": 95}, {"atoms": "Si2–F4", "group": "F", "length_ang": 1.622, "bond_order": 0.61, "charge": -0.59, "hydrogen_bonds_accepted": 0, "angle_from_the_leaving_atom": 119}, {"atoms": "Si2–O9", "group": "O(S)", "length_ang": 1.917, "bond_order": 0.39, "charge": -0.94, "hydrogen_bonds_accepted": 0, "angle_from_the_leaving_atom": 88}]}, {"point": "saddle 2", "what": "Between the two ends of its descents, H15 moves from O14 to O5.", "unstable_mode_per_cm": "512i", "that_mode_mostly_changes": ["O5–H15", "O14–H15"], "free_energy_at_25_C_kJ_per_mol": {"ωB97M-V": 63.0, "PBE0-D3(BJ)": 62.9, "r²SCAN-D4": 55.7, "LC-ωPBE-D3(BJ)": 60.3, "ωB97M-V in C-PCM": 62.7}, "energy_without_thermal_terms_by_ωB97M-V_kJ_per_mol": 3.6, "note": "By ωB97M-V, with the thermal terms, it lies under a neighbouring minimum, and so is no barrier from that side.", "centre": "Si2", "centre's_charge": 1.97, "centre's_neighbours": [{"atoms": "Si2–O5", "group": "O(Si), which leaves", "length_ang": 1.796, "bond_order": 0.48, "charge": -0.91, "hydrogen_bonds_accepted": 1}, {"atoms": "Si2–O1", "group": "OH", "length_ang": 1.65, "bond_order": 0.74, "charge": -0.89, "hydrogen_bonds_accepted": 0, "angle_from_the_leaving_atom": 88}, {"atoms": "Si2–F3", "group": "F", "length_ang": 1.627, "bond_order": 0.6, "charge": -0.59, "hydrogen_bonds_accepted": 0, "angle_from_the_leaving_atom": 89}, {"atoms": "Si2–F4", "group": "F", "length_ang": 1.707, "bond_order": 0.5, "charge": -0.6, "hydrogen_bonds_accepted": 1, "angle_from_the_leaving_atom": 178}, {"atoms": "Si2–O9", "group": "O(S)", "length_ang": 1.691, "bond_order": 0.62, "charge": -0.95, "hydrogen_bonds_accepted": 0, "angle_from_the_leaving_atom": 94}], "other_changing_bonds": [{"atoms": "O5–H15", "length_ang": 1.212, "bond_order": 0.41}, {"atoms": "O14–H15", "length_ang": 1.203, "bond_order": 0.42}]}, {"point": "intermediate 2", "what": "an adduct", "molecules": "Si₂H₅SO₆F₂⁻ + H₃O⁺ + 2 H₂O", "free_energy_at_25_C_kJ_per_mol": {"ωB97M-V": 65.1, "PBE0-D3(BJ)": 66.7, "r²SCAN-D4": 62.5, "LC-ωPBE-D3(BJ)": 66.3, "ωB97M-V in C-PCM": 66.9}, "energy_without_thermal_terms_by_ωB97M-V_kJ_per_mol": -8.9, "centre": "Si2", "centre's_charge": 1.99, "centre's_neighbours": [{"atoms": "Si2–O5", "group": "OH(Si), which leaves", "length_ang": 1.91, "bond_order": 0.38, "charge": -0.83, "hydrogen_bonds_accepted": 0}, {"atoms": "Si2–O1", "group": "OH", "length_ang": 1.658, "bond_order": 0.71, "charge": -0.86, "hydrogen_bonds_accepted": 1, "angle_from_the_leaving_atom": 86}, {"atoms": "Si2–F3", "group": "F", "length_ang": 1.622, "bond_order": 0.61, "charge": -0.57, "hydrogen_bonds_accepted": 0, "angle_from_the_leaving_atom": 84}, {"atoms": "Si2–F4", "group": "F", "length_ang": 1.655, "bond_order": 0.57, "charge": -0.62, "hydrogen_bonds_accepted": 0, "angle_from_the_leaving_atom": 177}, {"atoms": "Si2–O9", "group": "O(S)", "length_ang": 1.667, "bond_order": 0.65, "charge": -0.96, "hydrogen_bonds_accepted": 0, "angle_from_the_leaving_atom": 85}]}, {"point": "saddle 3", "what": "Between the two ends of its descents, Si2–O5 breaks.", "unstable_mode_per_cm": "162i", "that_mode_mostly_changes": ["Si2–O5"], "free_energy_at_25_C_kJ_per_mol": {"ωB97M-V": 69.5, "PBE0-D3(BJ)": 73.1, "r²SCAN-D4": 67.8, "LC-ωPBE-D3(BJ)": 75.2, "ωB97M-V in C-PCM": 70.0}, "energy_without_thermal_terms_by_ωB97M-V_kJ_per_mol": -0.5, "centre": "Si2", "centre's_charge": 2.02, "centre's_neighbours": [{"atoms": "Si2–O5", "group": "OH(Si), which leaves", "length_ang": 2.301, "bond_order": 0.2, "charge": -0.86, "hydrogen_bonds_accepted": 0}, {"atoms": "Si2–O1", "group": "OH", "length_ang": 1.637, "bond_order": 0.74, "charge": -0.86, "hydrogen_bonds_accepted": 1, "angle_from_the_leaving_atom": 80}, {"atoms": "Si2–F3", "group": "F", "length_ang": 1.595, "bond_order": 0.65, "charge": -0.56, "hydrogen_bonds_accepted": 0, "angle_from_the_leaving_atom": 79}, {"atoms": "Si2–F4", "group": "F", "length_ang": 1.623, "bond_order": 0.61, "charge": -0.59, "hydrogen_bonds_accepted": 0, "angle_from_the_leaving_atom": 177}, {"atoms": "Si2–O9", "group": "O(S)", "length_ang": 1.639, "bond_order": 0.7, "charge": -0.96, "hydrogen_bonds_accepted": 0, "angle_from_the_leaving_atom": 79}]}, {"point": "the products' complex", "molecules": "SiHSO₅F₂⁻ + SiH₄O + H₃O⁺ + 2 H₂O", "free_energy_at_25_C_kJ_per_mol": {"ωB97M-V": 45.3, "PBE0-D3(BJ)": 38.4, "r²SCAN-D4": 37.7, "LC-ωPBE-D3(BJ)": 47.1, "ωB97M-V in C-PCM": 38.5}, "energy_without_thermal_terms_by_ωB97M-V_kJ_per_mol": -16.4, "centre": "Si2", "centre's_charge": 2.07, "centre's_neighbours": [{"atoms": "Si2–O5", "group": "OH(Si), which leaves", "length_ang": 3.685, "bond_order": 0, "charge": -0.88, "hydrogen_bonds_accepted": 1}, {"atoms": "Si2–O1", "group": "OH", "length_ang": 1.594, "bond_order": 0.82, "charge": -0.91, "hydrogen_bonds_accepted": 1}, {"atoms": "Si2–F3", "group": "F", "length_ang": 1.59, "bond_order": 0.65, "charge": -0.57, "hydrogen_bonds_accepted": 0}, {"atoms": "Si2–F4", "group": "F", "length_ang": 1.591, "bond_order": 0.65, "charge": -0.57, "hydrogen_bonds_accepted": 0}, {"atoms": "Si2–O9", "group": "O(S)", "length_ang": 1.633, "bond_order": 0.71, "charge": -0.96, "hydrogen_bonds_accepted": 0}]}], "barrier": {"at_25_C_kJ_per_mol": {"ωB97M-V": 69.5, "PBE0-D3(BJ)": 73.1, "r²SCAN-D4": 67.8, "LC-ωPBE-D3(BJ)": 75.2, "ωB97M-V in C-PCM": 70.0}, "range_over_the_methods_kJ_per_mol": 7.4, "that_range_as_percent_of_ωB97M-V's_barrier": 11, "by_ωB97M-V_it_runs": "from the separate reactants to saddle 3", "its_parts_by_ωB97M-V_kJ_per_mol": {"energy_in_a_vacuum": -64.5, "the_continuum": 64.0, "zero_point_energy": 11.4, "thermal_enthalpy": -1.9, "minus_T_times_entropy": 60.6}, "the_same_rise_by_the_structures'_B3LYP-D4_kJ_per_mol": 62.7}, "rates": [{"celsius": 25, "barrier_by_ωB97M-V_kJ_per_mol": 69.5, "log10_of_the_rate_per_second_with_1_mol_per_L_of_etchant_with_its_parts_together": {"ωB97M-V": 0.6, "PBE0-D3(BJ)": 0.0, "r²SCAN-D4": 0.9, "LC-ωPBE-D3(BJ)": -0.4, "ωB97M-V in C-PCM": 0.5}}, {"celsius": 80, "barrier_by_ωB97M-V_kJ_per_mol": 80.7, "log10_of_the_rate_per_second_with_1_mol_per_L_of_etchant_with_its_parts_together": {"ωB97M-V": 0.9, "PBE0-D3(BJ)": 0.4, "r²SCAN-D4": 1.2, "LC-ωPBE-D3(BJ)": 0.1, "ωB97M-V in C-PCM": 0.9}}, {"celsius": 160, "barrier_by_ωB97M-V_kJ_per_mol": 96.8, "log10_of_the_rate_per_second_with_1_mol_per_L_of_etchant_with_its_parts_together": {"ωB97M-V": 1.3, "PBE0-D3(BJ)": 0.9, "r²SCAN-D4": 1.5, "LC-ωPBE-D3(BJ)": 0.6, "ωB97M-V in C-PCM": 1.2}}], "net_reaction": {"about": "That bond's reaction with the neutral reagent, between separate molecules in the continuum with no explicit water, each at 1 mol/L but for water, which is pure. Against eight measured equilibria, ωB97M-V's net reactions are 28 kJ/mol (109%) too favourable for the four in which HF replaces a borate's OH, and 6 (47%) off on average for the rest.", "smiles": "O=S(=O)(O)O + O[Si](F)(F)O[SiH3] >> O=S(=O)(O)O[Si](O)(F)F + O[SiH3]", "free_energy_at_25_C_kJ_per_mol": {"ωB97M-V": 39.0, "PBE0-D3(BJ)": 39.7, "r²SCAN-D4": 38.1, "LC-ωPBE-D3(BJ)": 40.2, "CCSD(T)": 40.1, "ωB97M-V in C-PCM": 39.0}, "energy_without_thermal_terms_by_ωB97M-V_kJ_per_mol": 38.7}, "other_saddles_or_held_points": {"about": "These are the structures' own B3LYP-D4 energies, with no thermal terms, above the reactants' complex. None is on the paths above.", "list": [{"between": ["the reactants' complex", "an adduct"], "is_a_saddle": true, "energy_kJ_per_mol": 34.5, "changing_bonds_ang": ["Si–O 2.25", "O–H 1.09", "O–H 1.38"]}, {"between": ["an adduct", "an adduct"], "is_a_saddle": true, "energy_kJ_per_mol": 56.8, "changing_bonds_ang": ["O–H 1.05", "Si–O 2.95", "O–H 1.43", "O–H 1.44", "O–H 1.06"]}, {"between": ["an adduct", "an adduct"], "is_a_saddle": true, "energy_kJ_per_mol": 57.9, "changing_bonds_ang": ["Si–O 2.50", "O–H 1.36", "O–H 1.09"]}, {"between": ["the products' complex", "an adduct"], "is_a_saddle": true, "energy_kJ_per_mol": 77.4, "changing_bonds_ang": ["O–H 1.11", "Si–O 2.99", "O–H 1.33", "O–H 1.46", "O–H 1.05"]}]}, "starts_in_the_search": 9738, "series": ["Si–OSiH₃, with OH or F on the centre, in which what changes is the number of F groups on the centre", "Si(OH)F₂–OSiH₃ with each etchant"], "structures_ang": {"the separate cluster": ["O -1.799 0.250 1.042", "Si -0.204 0.268 1.256", "F 0.288 1.692 1.790", "F 0.234 -0.749 2.408", "O 0.548 -0.094 -0.092", "Si 0.784 -0.392 -1.704", "H -2.414 0.453 1.764", "H -0.520 -0.711 -2.328", "H 1.712 -1.537 -1.819", "H 1.371 0.819 -2.318"], "the reactants' complex": ["O -0.618 1.955 0.739", "Si -1.477 1.605 -0.577", "F -2.035 2.992 -1.144", "F -0.529 1.084 -1.753", "O -2.705 0.616 -0.363", "Si -3.400 -0.874 -0.150", "O -0.048 -2.436 2.495", "S 0.114 -1.176 1.811", "O -0.483 -0.027 2.503", "O 1.683 -0.936 1.787", "O -0.320 -1.194 0.401", "O 2.170 1.424 0.673", "O 1.155 -1.603 -1.665", "O 2.741 0.278 -1.708", "H 1.908 -0.033 1.395", "H -4.842 -0.698 -0.434", "H -2.816 -1.843 -1.100", "H -3.218 -1.315 1.248", "H 2.806 2.001 1.125", "H 1.866 -0.777 -1.703", "H 1.320 1.912 0.653", "H -0.625 1.295 1.488", "H 0.580 -1.489 -0.832", "H 1.648 -2.437 -1.572", "H 2.543 0.883 -2.442", "H 2.580 0.793 -0.875"], "saddle 1": ["O 0.219 -0.904 1.910", "Si -0.963 0.211 2.169", "F -1.272 -0.102 3.741", "F -0.483 1.728 2.359", "O -2.428 -0.022 1.543", "Si -3.244 -0.206 0.111", "O 1.447 2.181 -0.223", "S 0.014 1.786 -0.779", "O -0.446 0.636 0.023", "O 0.190 1.363 -2.168", "O -0.772 2.984 -0.598", "O 0.111 -1.410 -2.328", "O 1.476 -1.755 -0.225", "O 3.221 0.196 -0.480", "H 2.114 1.439 -0.337", "H -3.320 1.077 -0.619", "H -4.609 -0.643 0.483", "H -2.604 -1.245 -0.726", "H -0.810 -1.689 -2.199", "H 3.707 0.216 -1.322", "H 0.880 -1.661 -1.078", "H 0.435 -1.472 2.669", "H 2.221 -1.083 -0.332", "H 0.940 -1.434 0.568", "H 0.077 -0.425 -2.379", "H 3.900 0.236 0.215"], "intermediate 1": ["O 0.261 -0.901 1.859", "Si -0.926 0.264 1.978", "F -1.244 -0.082 3.580", "F -0.508 1.791 2.330", "O -2.451 -0.032 1.474", "Si -3.287 -0.207 0.059", "O 1.463 2.135 -0.087", "S 0.038 1.798 -0.653", "O -0.462 0.634 0.155", "O 0.186 1.341 -2.023", "O -0.740 2.990 -0.454", "O 0.078 -1.456 -2.263", "O 1.534 -1.775 -0.204", "O 3.224 0.234 -0.548", "H 2.144 1.410 -0.277", "H -3.331 1.067 -0.694", "H -4.663 -0.607 0.432", "H -2.677 -1.264 -0.783", "H -0.836 -1.745 -2.106", "H 3.617 0.285 -1.436", "H 0.912 -1.700 -1.035", "H 0.394 -1.435 2.659", "H 2.258 -1.092 -0.343", "H 1.006 -1.452 0.607", "H 0.033 -0.475 -2.302", "H 3.973 0.272 0.072"], "saddle 2": ["O -0.748 -1.373 2.304", "Si -0.196 -1.078 0.777", "F 0.741 -2.088 -0.090", "F -1.588 -1.777 0.078", "O 1.293 -0.408 1.524", "Si 1.469 0.196 3.090", "O -0.854 2.369 -1.272", "S 0.162 1.690 -0.456", "O -0.580 0.358 -0.030", "O 1.316 1.280 -1.258", "O 0.503 2.422 0.744", "O -2.644 -1.201 -2.340", "O -2.125 1.095 -3.104", "O 3.172 -0.092 0.050", "H 2.272 -0.324 0.814", "H 2.722 0.981 3.047", "H 0.330 1.057 3.454", "H 1.615 -0.921 4.047", "H -3.603 -1.324 -2.248", "H 2.688 0.454 -0.628", "H -2.345 0.100 -2.759", "H -1.643 -1.736 2.376", "H -1.602 1.597 -2.383", "H -1.555 1.030 -3.892", "H -2.261 -1.396 -1.454", "H 3.459 -0.910 -0.391"], "intermediate 2": ["O 1.064 1.338 0.771", "Si -0.184 0.698 1.655", "F -1.168 1.677 2.494", "F 0.725 0.348 2.993", "O -1.305 1.151 0.177", "Si -2.216 2.569 -0.074", "O -0.424 -3.072 2.345", "S 0.026 -2.284 1.219", "O -0.697 -0.863 1.370", "O -0.462 -2.760 -0.075", "O 1.463 -2.017 1.218", "O -0.992 -0.611 -1.690", "O 1.426 0.437 -1.708", "O 2.861 -1.504 -1.062", "H -1.277 0.470 -0.583", "H -2.518 2.574 -1.519", "H -1.371 3.713 0.318", "H -3.448 2.500 0.734", "H -1.631 -0.711 -2.412", "H 2.388 -1.795 -0.243", "H 2.060 -0.388 -1.508", "H 1.926 1.333 1.220", "H 0.519 0.044 -1.895", "H 1.320 0.899 -0.822", "H -0.896 -1.490 -1.246", "H 2.811 -2.253 -1.678"], "saddle 3": ["O 0.877 1.356 0.866", "Si -0.140 0.539 1.855", "F -1.228 1.373 2.669", "F 0.849 0.181 3.090", "O -1.597 1.118 0.170", "Si -1.919 2.678 -0.350", "O -0.534 -2.875 -0.026", "S 0.024 -2.395 1.231", "O -0.675 -0.938 1.388", "O 1.459 -2.134 1.169", "O -0.391 -3.142 2.396", "O -1.158 -0.779 -1.699", "O 1.149 0.405 -1.662", "O 2.701 -1.503 -1.186", "H -1.584 0.407 -0.524", "H -1.688 3.558 0.813", "H -3.327 2.765 -0.802", "H -1.016 3.039 -1.467", "H -1.673 -0.964 -2.499", "H 2.336 -1.799 -0.317", "H 1.848 -0.369 -1.509", "H 1.768 1.527 1.218", "H 0.250 -0.051 -1.799", "H 1.074 0.873 -0.785", "H -1.021 -1.635 -1.229", "H 3.616 -1.231 -1.011"], "the products' complex": ["O 0.928 1.326 0.606", "Si 1.540 0.556 1.860", "F 3.121 0.522 1.693", "F 1.265 1.317 3.230", "O -1.545 1.178 -0.058", "Si -2.902 1.770 0.705", "O 1.511 -3.309 2.155", "S 0.999 -2.316 1.245", "O 0.965 -0.948 2.133", "O -0.383 -2.510 0.841", "O 1.896 -2.002 0.130", "O 1.062 -1.022 -2.183", "O 1.884 1.353 -1.997", "O -1.401 -1.147 -1.350", "H -1.596 0.335 -0.587", "H -3.493 0.740 1.594", "H -3.912 2.190 -0.296", "H -2.442 2.932 1.495", "H 0.061 -1.030 -2.032", "H -1.202 -1.749 -0.596", "H 1.381 -0.025 -2.176", "H -0.062 1.295 0.376", "H 1.394 1.998 -2.531", "H 1.627 1.528 -1.064", "H 1.436 -1.437 -1.348", "H -2.135 -1.544 -1.845"]}, "run_times": ["search by a learned potential (OrbMol-v2) plus a model of solvation (26 atoms): 886 s on 32 vCPUs (AMD EPYC).", "convergence of saddles, with the descents to their ends, by B3LYP-D4 in C-PCM water, in PySCF, 7 runs (26 atoms): 586 to 1,530 s each on 16 vCPUs (AMD EPYC, Intel Xeon).", "relaxation of the lowest candidates by B3LYP-D4 in C-PCM water, in PySCF, 4 runs (26 atoms): 410 to 716 s each on 16 vCPUs (AMD EPYC, Intel Xeon).", "vibrations by B3LYP-D4 in C-PCM water, in PySCF, 7 runs (26 atoms): 476 to 897 s each on 32 vCPUs (AMD EPYC, Intel Xeon).", "search by a learned potential (OrbMol-v2) plus a model of solvation, 3 runs (6 to 10 atoms): 18 to 237 s each on 4 vCPUs (AMD EPYC, Intel Xeon).", "relaxation of the lowest candidates by B3LYP-D4 in C-PCM water, in PySCF, 5 runs (6 to 16 atoms): 17 to 294 s each on 4 vCPUs (AMD EPYC).", "vibrations by B3LYP-D4 in C-PCM water, in PySCF, 3 runs (6 to 10 atoms): 21 to 150 s each on 4 vCPUs (AMD EPYC, Intel Xeon).", "search by a learned potential (OrbMol-v2) plus a model of solvation, 2 runs (11 to 16 atoms): 36 to 403 s each on 16 vCPUs (AMD EPYC, Intel Xeon).", "vibrations by B3LYP-D4 in C-PCM water, in PySCF, 2 runs (11 to 16 atoms): 98 to 191 s each on 16 vCPUs (AMD EPYC, Intel Xeon).", "def2-TZVPD single points in PySCF, in four functionals in SMD water, and in ωB97M-V also in C-PCM and a vacuum, 7 runs (26 atoms): 530 to 764 s each on 8 vCPUs (AMD EPYC).", "def2-TZVPD single points in PySCF, in four functionals in SMD water, and in ωB97M-V also in C-PCM and a vacuum, 5 runs (6 to 16 atoms): 39 to 279 s each on 4 vCPUs (AMD EPYC, Intel Xeon)."]}